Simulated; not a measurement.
{"formula": "LuCo3B2", "space_group": "P6/mmm", "property": "magnetic moments under pressure", "method": {"name": "r²SCAN, from cells of slightly less and more volume with the shape and atoms relaxed, at 0 K", "program": "dft", "known_error": "In our tests of r²SCAN on three strongly magnetic metals, the net moment's fall with pressure was within 12% of the measured one in two of them, but three times too small in YFe₂, and in 29 crystals whose d ln m/d ln V was 1 or more, another meta-GGA found no magnetic order in half, and typically differed by a factor of two in the rest."}, "notes": ["The remaining notes are on the crystal's structure and ground state.", "r²SCAN puts the magnetic metals Cr, Fe and Co too low in energy beside many of their compounds, so one that has been made can seem unstable, most of all where that element is among its competing phases.", "r²SCAN can give a metal moments that are too large, or that the real one lacks, and can choose the wrong order."], "values": {"log_moment_slope_with_log_volume": 3.19, "hydrostatic_bulk_modulus_GPa": 220}, "structure": {"cell": {"a": 4.972, "c": 2.929}, "sites": [["Lu", "1a", 0, 0, 0], ["Co", "3g", 0.5, 0, 0.5], ["B", "2c", "1/3", "2/3", 0]], "relaxed_in": "r²SCAN", "starting_structure": "a measured one from the Crystallography Open Database"}, "ground_state": {"method": "r²SCAN", "program": "dft", "energy_above_hull_meV_per_atom": 7, "magnetic_order": "ferrimagnetic", "kind_of_order_is_decided_in_this_method": false}, "notes_on_the_results": {"notes": ["With 2% less and more volume (steps of 0.02 in ln V), and the shape and atoms relaxed, in the same magnetic order, the pressure changes by +4.60 and −4.20 GPa, which is a bulk modulus of 220 GPa. Each 1% of volume changes a by 0.33% and c by 0.34%.", "The integral of the spin density's size, which is 0.29 μB per atom, changes by −6.12% when squeezed and by +6.65% when stretched, so d ln m/d ln V is 3.19. The net moment changes by −0.013 and +0.015 μB per formula unit."]}, "run_times": {"this_property": ["r²SCAN relaxation in a fixed cell, 6 runs (6 atoms, 1,320 k-points, spin-polarised): from 13 s (1 step) to 21 s (3 steps) on 16 vCPUs (AMD EPYC), summing to 1.7 min."]}}